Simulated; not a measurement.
{"formula": "NiFeTeO6", "space_group": "P4_2nm", "property": "relaxed structure and formation energy", "method": {"name": "r²SCAN+U (U = 2.4 eV on Ni and 2.5 eV on Fe)", "program": "dft", "known_error": "On oxides and halides with a U in our tests, it missed measured formation enthalpies by 0.03 eV per atom and volumes by 1% on average. Its competing phases and elements may have used one too. Put on one zero, their energies agreed within 0.13 meV per atom in nine of ten, but about one magnetic run in fifty ended in another state."}, "notes": ["A learned potential took the relaxation's first steps, and DFT finished it. No distortion of lower symmetry was looked for, except any that an order of spins or orbitals brings, so the crystal may be unstable against one.", "The values with spin–orbit coupling rest on a further run, with no atom moved and the spins started along c. All the others leave it out.", "The hull is built from a list of measured and predicted phases of these elements, in the same method. Most of those were relaxed by a learned potential and then loosely by DFT, which in a few left the potential's cell as it was.", "The energies of the metals with a U, and of O₂, F₂ and Cl₂, each have a shift that is fitted to measured formation enthalpies.", "A label such as O1 counts that element's sites, in the structure's order.", "The formation energy is relative to Ni's fitted energy, Fe's fitted energy, trigonal Te and O₂'s fitted energy.", "Our list of phases has no other structure of this formula, so none was compared.", "Its gap is called direct or indirect in the zone of the magnetic cell, which is twice as large as the crystal's primitive cell and folds its bands.", "In our tests on oxides, the gap in r²SCAN with a U missed measured ones by 0.5 eV on average, and was about as often too wide as too narrow.", "r²SCAN+U can choose the wrong magnetic order, or give one to a crystal that really has none."], "caution": "Some of these results are doubtful; see the notes after them.", "values": {"formation_energy_eV_per_atom": -1.258, "energy_above_hull_meV_per_atom": 49, "band_gap_eV": 0.29, "gap_is_direct": false, "least_direct_gap_eV": 0.39, "density_g_per_cm3": 5.92, "volume_Å3_per_atom": 10.54, "magnetic_order": "antiferromagnetic", "kind_of_order_is_decided_in_this_method": false, "net_moment_μB_per_formula_unit": 0.0, "formation_energy_with_spin_orbit_eV_per_atom": -1.25, "band_gap_with_spin_orbit_eV": 0.28, "dimensions_of_bonding": 3, "is_polar": true, "nearest_neighbours_Å": {"Te–O": 1.9, "Ni–O": 1.94, "Fe–O": 1.97}, "neighbours": {"Ni": "6 O (2 at 1.94, 2 at 1.98 and 2 at 2.01 Å) [NiO₆ octahedron, angles 79 to 99°]", "Fe": "6 O (2 at 1.97, 2 at 1.98 and 2 at 2.02 Å) [FeO₆ octahedron, angles 78 to 100°]", "Te": "6 O (2 at 1.90, 2 at 1.94 and 2 at 1.96 Å) [TeO₆ octahedron, angles 79 to 100°]", "O1": "1 Te at 1.90 Å, 1 Fe at 1.98 Å and 1 Ni at 2.01 Å", "O2": "1 Te at 1.94 Å, 1 Ni at 1.94 Å and 1 Fe at 2.02 Å", "O3": "1 Te at 1.96 Å, 1 Fe at 1.97 Å and 1 Ni at 1.98 Å"}, "shortest_distances_of_other_pairs_Å": {"Ni–Fe": 2.97}, "lowest_mixture_of_other_formulas": [{"formula": "Fe2TeO6", "space_group": "P4_2/mnm", "share_of_atoms": 0.5, "formation_energy_eV_per_atom": -1.507, "structure_is_from": "the Materials Project"}, {"formula": "Ni3TeO6", "space_group": "R3", "share_of_atoms": 0.278, "formation_energy_eV_per_atom": -1.263, "structure_is_from": "the Materials Project"}, {"formula": "NiTeO4", "space_group": "P2_1/c", "share_of_atoms": 0.167, "formation_energy_eV_per_atom": -1.219, "structure_is_from": "the Materials Project"}, {"formula": "O2", "share_of_atoms": 0.056}], "energy_above_that_mixture_meV_per_atom": 49}, "structure": {"cell": {"a": 4.607, "c": 8.942}, "sites": [["Ni", "2a", 0, 0, 0], ["Fe", "2a", 0, 0, 0.3323], ["Te", "2a", 0, 0, 0.665], ["O", "4c", 0.1914, 0.1914, 0.5043], ["O", "4c", 0.1893, 0.1893, 0.8325], ["O", "4c", 0.1991, 0.1991, 0.1667]], "relaxed_in": "r²SCAN+U (U = 2.4 eV on Ni and 2.5 eV on Fe)", "before_relaxation": {"source": "a calculated one from the Alexandria database", "space_group": "P4_2nm", "cell": {"a": 4.612, "c": 9.087}, "sites": [["Ni", "2a", 0, 0, 0], ["Fe", "2a", 0, 0, 0.334], ["Te", "2a", 0, 0, 0.6659], ["O", "4c", 0.1886, 0.1886, 0.4981], ["O", "4c", 0.1937, 0.1937, 0.8294], ["O", "4c", 0.1964, 0.1964, 0.1692]]}}, "notes_on_the_results": {"notes": ["The lowest orders lie so close that the rougher and the final runs rank them differently, so the kind of order isn't decided.", "Through its 6 O, Ni shares edges with 1 Fe and 1 Te, and corners with 4 Fe and 4 Te. Through its 6 O, Fe shares edges with 1 Ni and 1 Te, and corners with 4 Ni and 4 Te. Through its 6 O, Te shares edges with 1 Ni and 1 Fe, and corners with 4 Ni and 4 Fe.", "Occupations of the d shells' natural orbitals, out of 1 for each spin, with U = 2.5 eV on Fe and 2.4 eV on Ni: Ni, majority 1.00 × 2, 0.99 × 2, 0.76 and minority 1.00, 0.99 × 2, 0.23, 0.19; Fe, majority 1.00, 0.99 × 2, 0.97, 0.96 and minority 0.28, 0.23, 0.11 × 2, 0.06.", "The electrons with a U may settle in several states, and this is the lowest that a search found in this cell.", "Spin–orbit coupling changes the gap by at most a third, and on average narrows the direct gaps by under a third of the least one, so the bands are taken not to be inverted by it. Its band edges weren't searched for again with spin–orbit coupling, so its gap with that may be too wide."]}, "run_times": {"relaxation_and_ground_state": ["The learned potential PET-OMat, first guess at the structure, which DFT may not use (18 atoms): 13 s on 4 vCPUs (AMD EPYC).", "r²SCAN+U single point, 11 runs: from 15 s (36 atoms, 16 k-points, spin-polarised, light settings) to 43 s (18 atoms, 192 k-points, spin-polarised) on 4 vCPUs (AMD EPYC), summing to 4.7 min.", "r²SCAN+U single point, 18 runs (spin-polarised): from 15 s (18 atoms, 150 k-points, light settings) to 77 s (72 atoms, 48 k-points, light settings) on 16 vCPUs (AMD EPYC), summing to 9.6 min.", "r²SCAN+U search for the lowest filling of the orbitals, 3 runs (spin-polarised, light settings): from 22 s to 61 s (both of those: 18 atoms, 18 k-points) on 4 vCPUs (AMD EPYC), summing to 1.8 min.", "r²SCAN+U relaxation, 9 runs (spin-polarised): from 26 s (18 atoms, 192 k-points, 6 steps) to 3.2 min (36 atoms, 112 k-points, 12 steps) on 16 vCPUs (AMD EPYC), summing to 12 min.", "r²SCAN+U single point with band energies, 3 runs (36 atoms, spin-polarised): from 25 s (32 k-points, bands at 12 k-points) to 84 s (100 k-points, bands at 39 k-points) on 16 vCPUs (AMD EPYC), summing to 2.6 min.", "r²SCAN+U+SOC single point with band energies (36 atoms, 32 k-points, bands at 12 k-points): 4.8 min on 16 vCPUs (AMD EPYC).", "Together these used 8.2 vCPU-hours."]}}